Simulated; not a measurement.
{"formula": "K3Cr(PO4)2", "space_group": "C2/m", "property": "effective masses", "method": {"name": "r²SCAN+U without spin–orbit coupling or phonons, as the bare bands' conductivity masses, averaged over each edge's carriers at 300 K", "program": "The DFT code and BoltzTraP2 26.3.1"}, "notes": ["A carrier's mass is the harmonic mean over directions.", "The distance to the next band is the least at one k-point, among the states within 0.1 eV of the edge.", "The masses are averaged over magnetic domains.", "The moments are held in their order, which a real crystal may have lost at 300 K. Another order, even of nearly the same energy, can halve or double a heavy mass.", "Values are capped at 50 mₑ. A heavier mass is only rough, and the interpolation's noise can make it far too light.", "These masses can depend strongly on the U, and with the same U two codes differed by a quarter in one of our tests. Real carriers in such a crystal may hop as small polarons, which are left out.", "The remaining notes are on the crystal's structure and ground state.", "In our tests on oxides, the gap in r²SCAN with a U missed measured ones by 0.5 eV on average, and was about as often too wide as too narrow.", "r²SCAN+U can choose the wrong magnetic order, or give one to a crystal that really has none."], "caution": "Some of these results are doubtful; see the notes after them.", "structure": {"cell": {"a": 9.001, "b": 5.31, "c": 7.736, "beta": 90.7}, "sites": [["K", "2a", 0, 0, 0], ["K", "4i", 0.3076, 0, 0.2311], ["Cr", "2c", 0, 0, 0.5], ["P", "4i", 0.3468, 0, 0.7021], ["O", "4i", 0.2127, 0, 0.5781], ["O", "4i", 0.2975, 0, 0.8895], ["O", "8j", 0.0551, 0.262, 0.3261]], "relaxed_in": "r²SCAN+U (U = 1 eV on Cr)", "starting_structure": "a calculated one, made by putting other elements into a structure from the Materials Project or the Crystallography Open Database and relaxing it with the learned potential PET-OMat"}, "values": {"electron_mass_mₑ": "over 50", "electron_masses_by_direction_mₑ": {"along b": 39, "along a": "over 50", "along c": "over 50"}, "electron_density_of_states_mass_mₑ": 20, "effective_density_of_conduction_states_at_300_K_per_cm3": 2.2e+21, "distance_to_the_next_conduction_band_of_its_spin_eV": 0.08, "hole_mass_mₑ": 5.8, "hole_masses_by_direction_mₑ": {"along a": 2.8, "along b": 6.3, "along c": "over 50"}, "hole_density_of_states_mass_mₑ": 8.4, "effective_density_of_valence_states_at_300_K_per_cm3": 6.1e+20, "distance_to_the_next_valence_band_of_its_spin_eV": 0.06}, "ground_state": {"method": "r²SCAN+U", "program": "dft", "energy_above_hull_meV_per_atom": 0, "magnetic_order": "antiferromagnetic"}, "notes_on_the_results": {"notes": ["Electrons: 39.2 mₑ along b, 58 along a and 300 along c, with a harmonic mean of 65. Their density-of-states mass, with all bands and valleys, is 19.8 mₑ. At the edge's own wavevector, the next band of its spin lies 0.11 eV higher. Among the states within 0.1 eV of the edge, that vertical distance falls to about 0.08 eV.", "Holes: 2.79 mₑ along a, 6.29 along b and 710 along c, with a harmonic mean of 5.78. Their density-of-states mass, with all bands and valleys, is 8.37 mₑ. At the edge's own wavevector, the next band of its spin lies 0.20 eV lower. Among the states within 0.1 eV of the edge, that vertical distance falls to about 0.06 eV.", "The magnetic cell is twice as large as the crystal's primitive cell. That folds the bands, so the next band can be the same one, brought from another wavevector."], "on_the_method": {"known_error": "We have no test on magnets or on bands as narrow as its electrons' and holes', whose masses depend strongly on the functional and the U, and whose real carriers often hop as small polarons."}}, "run_times": {"this_property": ["r²SCAN+U single point with band energies, 6 runs (28 atoms, 120 k-points, spin-polarised): from 49 s (bands at 1 k-point) to 4.0 min (bands at 307 k-points) on 16 vCPUs, summing to 11 min.", "BoltzTraP2, band interpolation and Boltzmann transport (28 atoms, 12 bands, 613 irreducible k-points): 12 s on 4 vCPUs (AMD EPYC).", "Together these used 3.0 vCPU-hours."]}}